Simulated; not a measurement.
{"formula": "GdCd4O(BO3)3", "space_group": "Cm", "property": "relaxed structure and ground state", "method": {"name": "r²SCANh", "program": "dft", "in_general": "The crystal is relaxed with density functional theory in a plane-wave PAW code, using r²SCANh, a hybrid of r²SCAN with a tenth of exact exchange, with spin. DFT starts from a learned potential's guess (PET-MAD or PET-OMat) where that lies near the starting structure, and from the starting structure too where the guess goes far. A few collinear magnetic orders are tried wherever a moment survives, and the relaxation keeps the starting symmetry unless such an order lowers it. All this is at 0 K, for perfectly ordered crystals, without zero-point energy, spin–orbit coupling, a Hubbard U or long-range dispersion forces. Here r²SCAN relaxes each crystal first and searches its magnetic orders. r²SCANh then relaxes it again on a coarser k-mesh, and its energy is corrected to the usual mesh by the change that r²SCAN shows between the two. That leaves an error of about 2 meV per atom in an insulator, and up to 20 in a metal. Where both functionals give a crystal no moments and a gap of over 0.15 eV, and r²SCAN shows that the coarser mesh displaces its structure, that is corrected in the same way."}, "structure": {"cell": {"a": 7.917, "b": 15.676, "c": 3.523, "beta": 100.15}, "sites": [["Gd", "2a", 0.0016, 0, -0.0057], ["Cd", "4b", 0.1433, 0.3874, 0.3358], ["Cd", "4b", 0.2678, 0.1841, 0.6396], ["B", "2a", 0.3752, 0, 0.7082], ["B", "4b", 0.458, 0.3036, 0.0911], ["O", "2a", 0.2011, 0, 0.5851], ["O", "2a", 0.8218, 0, 0.4208], ["O", "4b", 0.0971, 0.1437, 0.0739], ["O", "4b", 0.2982, 0.3256, 0.8965], ["O", "4b", 0.4614, 0.0764, 0.7688], ["O", "4b", 0.4795, 0.2321, 0.3156]], "relaxed_in": "r²SCANh", "starting_structure": "a measured one from the Crystallography Open Database", "before_relaxation": {"space_group": "Cm", "cell": {"a": 7.992, "b": 15.777, "c": 3.494, "beta": 100.22}, "sites": [["Gd", "2a", 0, 0, 0], ["Cd", "4b", 0.1487, 0.3878, 0.3389], ["Cd", "4b", 0.2664, 0.1782, 0.6449], ["B", "2a", 0.3818, 0, 0.7086], ["B", "4b", 0.4558, 0.3014, 0.0906], ["O", "2a", 0.2108, 0, 0.5966], ["O", "2a", 0.8248, 0, 0.4146], ["O", "4b", 0.094, 0.1472, 0.0786], ["O", "4b", 0.2939, 0.3209, 0.8846], ["O", "4b", 0.4627, 0.0771, 0.7616], ["O", "4b", 0.4752, 0.2303, 0.2996]]}}, "values": {"volume_Å3_per_atom": 11.95, "density_g_per_cm3": 6.17, "formation_energy_eV_per_atom": -2.24, "band_gap_eV": 3.51, "least_direct_gap_eV": 3.59, "magnetic_order": "antiferromagnetic", "net_spin_moment_μB_per_formula_unit": 0.0, "largest_atomic_spin_moment_μB": 6.86}, "measured": ["Measured at an unlisted temperature: a = 7.992 Å, b = 15.777 Å, c = 3.494 Å and β = 100.22° (Zou et al., Journal of Materials Chemistry, 2012; COD 7208618). The relaxed volume is 0.7% smaller. In the measured cell, the relaxed fractional coordinates put every atom within 0.10 Å of its measured place."], "notes_on_the_results": {"notes": ["Relaxed GdCd₄O(BO₃)₃: space group Cm, 18 atoms in the primitive cell, 11.95 Å³ per atom, 6.17 g/cm³", "Neighbours: Gd has 6 O at 2.24 to 2.38 Å [GdO₆ octahedron, angles 75 to 104°; 2 more O at 3.16 Å]. Cd1 has 6 O at 2.25 to 2.35 Å [CdO₆ octahedron, angles 79 to 102°]. Cd2 has 7 O (5 at 2.27 to 2.39 and 2 at 2.71 to 2.76 Å) [1 more O at 2.93 Å]. B1 and B2 have 3 O at 1.37 to 1.39 Å. O1 has 1 B at 1.37 Å and 2 Gd at 2.32 and 2.38 Å. O2 has 2 Gd at 2.24 and 2.26 Å and 2 Cd at 2.25 Å. O3 has 1 B at 1.39 Å, 2 Cd at 2.29 and 2.30 Å and 1 Gd at 2.38 Å. O4 and O5 have 1 B at 1.37 to 1.38 Å and 3 Cd at 2.27 to 2.39 Å. O6 has 1 B at 1.37 Å and 4 Cd (2 at 2.27 to 2.31 and 2 at 2.71 to 2.76 Å). The shortest Cd–B distance is 2.73 Å, Cd–Cd 3.45 Å, Gd–Gd 3.52 Å and Gd–Cd 3.72 Å.", "Formation energy: −2.240 eV per atom, from ferromagnetic hcp Gd (space group P6_3/mmc), hcp Cd (space group P6_3/mmc), α-rhombohedral B (space group R-3m) and O₂ molecules.", "Magnetism: antiferromagnetic, with no net moment. Spins are opposed in all of the Gd–Gd pairs at 3.52 Å. The spins form alternating (001) layers, 3.5 Å apart. The moments within atomic spheres, whose radii are about 0.4 of each atom's shortest bond and so grow with it, are Gd ±6.86 μB. r²SCAN searched the magnetic orders from six collinear starts, and its best with opposed spins was then relaxed in r²SCANh, as were parallel spins. In r²SCANh it lies 1.6 meV per Gd below them. In r²SCAN itself, the best order with opposed spins lies 2.2 meV per Gd below parallel spins.", "r²SCAN had relaxed the crystal to 12.03 Å³ per atom.", "Band gap (r²SCANh): 3.51 eV, indirect. The least direct gap is 3.59 eV. That is in the zone of the magnetic cell, which is twice as large as the crystal's primitive cell and folds its bands. On this structure r²SCAN's gap is 2.65 eV, and its least direct gap is 2.75 eV."]}, "run_times": {"this_calculation": ["r²SCAN single point, 6 runs (spin-polarised): from 11 s (18 atoms, 24 k-points) to 35 s (18 atoms, 48 k-points, light settings) on 4 vCPUs (AMD EPYC), summing to 1.9 min.", "r²SCAN single point, 9 runs (spin-polarised): from 9 s (36 atoms, 16 k-points, light settings) to 34 s (36 atoms, 96 k-points) on 16 vCPUs, summing to 3.2 min.", "r²SCAN relaxation (18 atoms, 48 k-points, spin-polarised, 6 steps): 37 s on 16 vCPUs (AMD EPYC).", "r²SCANh single point, 2 runs (spin-polarised): 67 s (18 atoms, 24 k-points) and 3.4 min (36 atoms, 12 k-points) on 16 vCPUs.", "PBEsol+U single point, 2 runs (spin-polarised): 7 s (18 atoms, 10 k-points) and 11 s (36 atoms, 6 k-points) on 4 vCPUs (AMD EPYC).", "r²SCANh single point, 2 runs (spin-polarised): 76 s (18 atoms, 24 k-points) and 4.0 min (36 atoms, 12 k-points) on 16 vCPUs (AMD EPYC).", "r²SCANh relaxation, 2 runs (spin-polarised, 5 steps): 74 s (18 atoms, 24 k-points) and 2.5 min (36 atoms, 12 k-points) on 16 vCPUs (AMD EPYC).", "r²SCAN single point with band energies, 3 runs (36 atoms, 96 k-points, spin-polarised): from 59 s (bands at 15 k-points) to 1.9 min (bands at 80 k-points) on 16 vCPUs (Intel Xeon), summing to 4.0 min.", "r²SCANh single point with band energies (36 atoms, 3×3×3 k-mesh, bands at 1 k-point, spin-polarised): 1.9 min on 32 vCPUs (Intel Xeon).", "Together these used 6.9 vCPU-hours."]}}